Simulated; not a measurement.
{"material": "Al0.67Sc0.33N with Hf on 4.17% of the cation sites and C on 4.17% of the anion sites, stress-free", "series": ["Wurtzites with 2 Hf on cation sites and 2 C on anion sites, in a cell of 48 formula units, stress-free: the host changes", "Al0.67Sc0.33N with 2 X on cation sites and 2 C on anion sites, in a cell of 48 formula units, stress-free: the element X changes", "Al0.67Sc0.33N with n Hf on cation sites and n C on anion sites, in a cell of 48 formula units, stress-free: the number n changes"], "method": "Plane-wave PAW DFT in our DFT code, with static nuclei, in a neutral periodic cell of 48 formula units, Al30Sc16Hf2C2N46. Structures were searched with the learned potential PET-MAD, which also proposed the steps, and relaxed on r²SCAN+rVV10's forces at the k-point (¼, ¼, ¼). Values in r²SCAN, PBEsol and LDA are each relaxed again in that functional, on its own lattice, and HSE06's are single points on the r²SCAN+rVV10 structures. Energies, gaps and charges are taken on four k-points that include Γ, after a search for lower electronic states, which also tries spin in the main method, and in the others if the gap is narrow. A gap is between the last filled and the first empty level there, a defect's included. The smooth cutoff is centred at 570 eV, or 510 eV in HSE06. The cell's size and c/a are free, and it keeps its hexagonal shape. The cations are in one fixed quasi-random arrangement. Coordinations are Hoppe's effective ones, with their weighted bond lengths. The dopants' and vacancies' sites aren't searched again in the reversed state, so it can differ in energy. Uniform reversal is a climbing elastic band on which the columns of atoms along c are held in step. The atoms are otherwise free. A barrier is its top over the starting state. That top wasn't tested for a second unstable direction, so a lower way may lie beside it. The polarisation is half the charge that a reversal moves along c, by Berry phases. Those phases, and the images' and the reversed state's energies, are at (¼, ¼, ¼). The steepest slope is the field along c at which the band's own path would run downhill throughout. Nothing is relaxed in a field, so it only estimates the intrinsic coercive field. Real films switch by nuclei and moving walls, at lower fields. The free path holds no atoms, and its barrier depends on the cell's size. It was searched with PET-MAD, on which its way between the saddles rests. The other methods have only the saddle that is highest in the main one.", "known_errors": ["The checks against measurements give mean differences, for r²SCAN+rVV10 unless another method is named. Our marks were set beforehand. A value's is in brackets, and changes between compositions or stresses have to be within 50% of their size, with 80% going the right way.", "The polarisation, against the remanent one of AlScN, AlBN, AlYN, AlGdN, GaScN and ZnMgO films: 7% off on 15 values (mark 10%); the changes are 37% off; 6 of 6 go the right way. This met our marks.", "The steepest slope of a uniform reversal's energy against its polarisation, in stress-free cells, against alloy films' coercive fields: 4.0 times as large on 9 values (mark 50%). This missed our marks. In clamped AlScN it's 6 times. Films switch by nuclei and moving walls.", "That slope's relative changes, against those of coercive fields: the changes are 39% off; 12 of 14 go the right way. This met our marks.", "Barriers have no measured values. Other dopants weren't checked, nor the effects of vacancies.", "VASP's r²SCAN+rVV10 differs by 1% on 6 barriers (of 228 meV per formula unit on average).", "In undoped crystals, on 24 barriers (of 409 meV per formula unit on average), the differences from the RPA are 3% for r²SCAN+rVV10, 4% for r²SCAN, 8% for PBEsol, 4% for LDA and 2% for HSE06.", "The free path is searched twice, the second time harder, and the lower sound one is kept. ", "Our DFT code warns that the Berry phases' mesh is coarse, but 2×2×4 k-points changed 7 polarisations by 0.2% at most.", "Another quasi-random arrangement of the dopants changed 12 uniform barriers by 4% on average, and 19 meV per formula unit at most."], "starting_state": {"r²SCAN+rVV10": {"a_A": 3.303, "c_A": 4.95, "c_over_a": 1.499, "mean_u": 0.4026, "least_and_most_buckling_of_a_column_A": [0.27, 0.6], "volume_per_cation_site_A3": 23.38, "by_element": {"Al": {"coordination": 4.0, "bond_A": 1.915, "bader_charge_e": 2.49}, "Sc": {"coordination": 4.0, "bond_A": 2.085, "bader_charge_e": 1.88}, "Hf": {"coordination": 4.3, "bond_A": 2.092, "bader_charge_e": 2.28}, "N": {"coordination": 3.8, "bond_A": 1.958, "bader_charge_e": -2.25}, "C": {"coordination": 4.1, "bond_A": 2.025, "bader_charge_e": -2.76}}}, "gap_eV": {"r²SCAN+rVV10": 2.61, "HSE06": 3.34}}, "uniform_reversal": {"by the layered hexagonal structure": {"motion": "Each buckled layer flattens, and buckles the other way.", "barrier_meV_per_formula_unit": {"r²SCAN+rVV10": 75.5, "r²SCAN": 84.8, "PBEsol": 45.4, "LDA": 39.5, "HSE06": 74.3}, "polarisation_uC_per_cm2": {"r²SCAN+rVV10": 101.6, "r²SCAN": 103.1, "PBEsol": 98.2, "LDA": 97.5}, "steepest_slope_as_a_field_there_and_back_MV_per_cm": {"r²SCAN+rVV10": [11.4, 10.5], "r²SCAN": [12.2, 11.6], "PBEsol": [7.7, 6.9], "LDA": [7.2, 6.3]}, "reversed_state's_energy_meV_per_formula_unit": {"r²SCAN+rVV10": 7.5, "r²SCAN": 7.4, "PBEsol": 7.3, "LDA": 7.7}, "r²SCAN+rVV10": {"anions'_mean_travel_against_the_cations_A": 0.967, "effective_charge_of_an_anion_over_that_travel_e": -3.07, "images": {"charge_switched_uC_per_cm2": [0.0, 7.2, 17.2, 31.3, 51.3, 78.8, 105.4, 125.9, 152.7, 172.3, 186.2, 196.0, 203.2], "energy_meV_per_formula_unit": [0.0, 4.9, 19.6, 42.4, 65.3, 74.6, 73.3, 74.1, 66.5, 46.7, 26.0, 12.3, 7.5], "largest_force_left_eV_per_A": 0.04}}, "top": {"r²SCAN+rVV10": {"a_A": 3.436, "c_A": 4.377, "c_over_a": 1.274, "mean_u": 0.4804, "least_and_most_buckling_of_a_column_A": [0.04, 0.11], "volume_per_cation_site_A3": 22.38, "by_element": {"Al": {"coordination": 4.3, "bond_A": 1.969, "bader_charge_e": 2.5}, "Sc": {"coordination": 4.8, "bond_A": 2.115, "bader_charge_e": 1.88}, "Hf": {"coordination": 4.8, "bond_A": 2.108, "bader_charge_e": 2.28}, "N": {"coordination": 4.3, "bond_A": 2.015, "bader_charge_e": -2.27}, "C": {"coordination": 4.8, "bond_A": 2.045, "bader_charge_e": -2.71}}}, "gap_eV": {"r²SCAN+rVV10": 1.21, "HSE06": 1.99}}}}, "lowest_free_path_found": {"search": "PET-MAD relaxed 10 paths, towards 1 reversed state. The one that was kept, by its r²SCAN+rVV10 top, began as the route by the layered hexagonal structure, taken by single columns. It has 16 high summits in PET-MAD, of which r²SCAN+rVV10 refined 1.", "barrier_meV_per_formula_unit": {"r²SCAN+rVV10": 59.3, "r²SCAN": 59.8, "PBEsol": 49.6, "HSE06": 56.7}, "r²SCAN+rVV10": {"barrier_eV_per_cell": 2.85, "barrier_over_the_lowest_uniform_one": 0.79, "columns_at_the_top": {"under a fifth of the way": 13, "on their way": 4, "over four fifths of the way": 7}}, "top": {"r²SCAN+rVV10": {"a_A": 3.348, "c_A": 4.796, "c_over_a": 1.432, "mean_u": 0.4805, "least_and_most_buckling_of_a_column_A": [-0.51, 0.51], "volume_per_cation_site_A3": 23.28, "by_element": {"Al": {"coordination": 3.9, "bond_A": 1.914, "bader_charge_e": 2.49}, "Sc": {"coordination": 4.1, "bond_A": 2.099, "bader_charge_e": 1.89}, "Hf": {"coordination": 4.5, "bond_A": 2.11, "bader_charge_e": 2.3}, "N": {"coordination": 3.8, "bond_A": 1.961, "bader_charge_e": -2.26}, "C": {"coordination": 4.3, "bond_A": 2.035, "bader_charge_e": -2.76}}}, "gap_eV": {"r²SCAN+rVV10": 1.98, "HSE06": 2.77}}}, "changes": {"from": "AlN with Sc on 33.3% of the cation sites, stress-free", "the barrier to uniform reversal by the layered hexagonal structure, in meV per formula unit": {"r²SCAN+rVV10": -6.3, "r²SCAN": -6.4, "PBEsol": -7.3, "LDA": -6.5, "HSE06": -6.0, "methods_agree_on_the_sign": "yes"}, "the barrier on the lowest free path found, in meV per formula unit": {"r²SCAN+rVV10": -0.7, "r²SCAN": 1.7, "PBEsol": -7.3, "HSE06": -0.2, "methods_agree_on_the_sign": "too close to tell among these, but there is no value in LDA"}, "the polarisation that reverses by the layered hexagonal structure, in μC/cm²": {"r²SCAN+rVV10": -8.9, "r²SCAN": -8.2, "PBEsol": -10.2, "LDA": -11.1, "methods_agree_on_the_sign": "yes"}}, "r²SCAN+rVV10_structure_at_the_top_by_the_layered_hexagonal_structure": {"cell_A": [[10.308, 0.0, 0.0], [0.0, 11.903, 0.0], [0.0, 0.0, 8.754]], "fractional_positions": {"Al": "0.9983 0.0101 0.9814; 0.1632 0.2445 0.9803; 0.9984 0.1602 0.2340; 0.9962 0.0054 0.4818; 0.1572 0.2477 0.4814; 0.9972 0.1650 0.7285; 0.1628 0.4118 0.7325; 0.1615 0.9282 0.2320; 0.9953 0.4959 0.4858; 0.9965 0.6710 0.7330; 0.1605 0.9256 0.7323; 0.3330 0.1673 0.2366; 0.5022 0.4111 0.2376; 0.5087 0.2474 0.4796; 0.3371 0.4942 0.9845; 0.5029 0.7468 0.9735; 0.5056 0.9187 0.2359; 0.5084 0.7522 0.4895; 0.5052 0.9141 0.7276; 0.8343 0.2422 0.9840; 0.6691 0.1597 0.2386; 0.6700 0.9975 0.4847; 0.8328 0.2412 0.4772; 0.6718 0.1595 0.7250; 0.6607 0.5004 0.9874; 0.8347 0.9253 0.2400; 0.6674 0.5013 0.4742; 0.8288 0.7548 0.4900; 0.6692 0.6704 0.7305; 0.8383 0.9236 0.7223", "Sc": "0.1658 0.4053 0.2255; 0.0006 0.4969 0.9698; 0.1677 0.7605 0.9763; 0.1634 0.7594 0.4852; 0.3354 0.9997 0.9810; 0.5054 0.2510 0.9851; 0.3372 0.0001 0.4777; 0.3310 0.1708 0.7238; 0.5041 0.4161 0.7256; 0.3407 0.6690 0.2289; 0.3307 0.4930 0.4764; 0.3359 0.6648 0.7307; 0.6700 0.9990 0.9769; 0.8264 0.4060 0.2313; 0.8283 0.7605 0.9685; 0.6636 0.6701 0.2305", "Hf": "0.9952 0.6724 0.2317; 0.8281 0.4113 0.7207", "N": "0.9963 0.0016 0.2229; 0.1633 0.2308 0.2218; 0.9968 0.1644 0.4698; 0.1539 0.4080 0.4704; 0.0008 0.0044 0.7164; 0.1512 0.2515 0.7168; 0.9999 0.1694 0.9692; 0.1786 0.4057 0.9703; 0.9981 0.5021 0.2201; 0.1655 0.7651 0.2230; 0.9875 0.6674 0.4726; 0.1546 0.9302 0.4663; 0.1554 0.7624 0.7244; 0.9979 0.6726 0.9730; 0.1542 0.9321 0.9731; 0.3387 0.0016 0.2256; 0.5041 0.2451 0.2317; 0.3329 0.1791 0.4685; 0.5111 0.4102 0.4678; 0.3341 0.9901 0.7207; 0.5160 0.2418 0.7129; 0.3258 0.1726 0.9730; 0.5010 0.4237 0.9745; 0.3426 0.4910 0.2205; 0.5019 0.7640 0.2177; 0.3447 0.6737 0.4745; 0.5145 0.9111 0.4742; 0.3236 0.4905 0.7220; 0.5127 0.7542 0.7213; 0.3422 0.6600 0.9724; 0.5023 0.9037 0.9650; 0.6680 0.9986 0.2289; 0.8336 0.2294 0.2187; 0.6688 0.1594 0.4704; 0.6687 0.9975 0.7140; 0.8333 0.2327 0.7193; 0.6768 0.1677 0.9687; 0.8175 0.4059 0.9705; 0.6535 0.4971 0.2196; 0.8310 0.7680 0.2240; 0.6687 0.6689 0.4768; 0.8355 0.9195 0.4768; 0.6668 0.5144 0.7185; 0.8330 0.7569 0.7169; 0.6593 0.6614 0.9654; 0.8471 0.9295 0.9622", "C": "0.0036 0.5055 0.7220; 0.8281 0.4091 0.4713"}}, "notes_on_the_results": {"doubts": ["In LDA no saddle was found near the free path's top, so it has no value there."]}, "run_times": ["one route's r²SCAN+rVV10 relaxations and elastic bands in our DFT code, with starts and steps from PET-MAD (96 atoms): 812 s on 8 vCPUs (AMD EPYC 9755).", "a search for paths with PET-MAD, and its r²SCAN+rVV10 saddles in our DFT code, 2 runs (96 atoms): 2,795 to 7,109 s each on 16 vCPUs (AMD EPYC 9755).", "r²SCAN+rVV10 single points in our DFT code, with a search for lower electronic states and Bader charges (96 atoms): 895 s on 8 vCPUs (AMD EPYC 9755).", "the phases, bands and saddle relaxed again in r²SCAN, in our DFT code, with steps from PET-MAD (96 atoms): 754 s on 8 vCPUs (AMD EPYC 9755).", "r²SCAN single points in our DFT code, with a search for lower electronic states (96 atoms): 444 s on 8 vCPUs (AMD EPYC 9755).", "the phases, bands and saddle relaxed again in PBEsol, in our DFT code, with steps from PET-MAD (96 atoms): 582 s on 8 vCPUs (AMD EPYC 9755).", "PBEsol single points in our DFT code, with a search for lower electronic states (96 atoms): 101 s on 8 vCPUs (AMD EPYC 9755).", "the phases, bands and saddle relaxed again in LDA, in our DFT code, with steps from PET-MAD (96 atoms): 1,029 s on 8 vCPUs (AMD EPYC 9755).", "LDA single points in our DFT code, with a search for lower electronic states (96 atoms): 202 s on 8 vCPUs (AMD EPYC 9755).", "HSE06 single points in our DFT code, with a search for lower electronic states (96 atoms): 93 s on one H100.", "r²SCAN+rVV10 single points in our DFT code, with a search for lower electronic states and Berry phases (96 atoms): 648 s on 8 vCPUs (AMD EPYC 9755).", "r²SCAN single points in our DFT code, with a search for lower electronic states and Berry phases (96 atoms): 458 s on 8 vCPUs (AMD EPYC 9755).", "PBEsol single points in our DFT code, with a search for lower electronic states and Berry phases (96 atoms): 144 s on 8 vCPUs (AMD EPYC 9755).", "LDA single points in our DFT code, with a search for lower electronic states and Berry phases (96 atoms): 102 s on 8 vCPUs (AMD EPYC 9755)."]}